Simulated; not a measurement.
{"formula": "Sr3Rh2Bi4", "space_group": "C2/m", "property": "plasma frequency and Fermi velocity", "method": {"name": "r²SCAN+rVV10", "program": "The DFT code and BoltzTraP2 26.3.1", "known_error": "In our tests on 28 metals, its plasma frequencies missed the measured ones by 13% in the median and were mostly too high, most of all in the magnets Fe and FeSn, at 1.7 and 2.6 times the measured."}, "notes": ["BoltzTraP2 interpolated the bands from 642 irreducible k-points. The sums over the Fermi surface are at 300 K, without spin–orbit coupling. The plasma frequency is Drude's, unscreened. All electrons are taken to have one mean free path λ, which isn't calculated. Correlations that make electrons heavier are left out."], "structure": {"cell": {"a": 11.974, "b": 4.792, "c": 9.334, "beta": 105.17}, "sites": [["Sr", "2a", 0, 0, 0], ["Sr", "4i", 0.3785, 0, 0.307], ["Rh", "4i", 0.2973, 0, 0.6028], ["Bi", "4i", 0.0978, 0, 0.3868], ["Bi", "4i", 0.2941, 0, 0.9013]], "relaxed_in": "r²SCAN+rVV10", "starting_structure": "a calculated one from the Alexandria database"}, "values": {"plasma_frequency_eV": 2.32, "rms_fermi_velocity_1e5_m_per_s": 3.71, "resistivity_times_mean_free_path_1e-16_ohm_m2": 36.6, "lowest_plasma_frequency_eV": 1.14, "highest_plasma_frequency_eV": 3.21, "resistivity_times_mean_free_path_along_best_axis_1e-16_ohm_m2": 19.4, "resistivity_times_mean_free_path_along_worst_axis_1e-16_ohm_m2": 109}, "ground_state": {"method": "r²SCAN+rVV10", "program": "dft", "energy_above_hull_meV_per_atom": 42, "magnetic_order": "none"}, "notes_on_the_results": {"notes": ["The plasma frequency is 3.21 eV along b, 2.12 at 12° from [10−1] and 1.14 at 3° from [101], with a root mean square of 2.32. On their own k-mesh, these sums have 0.43 states per eV and atom at the Fermi level.", "The resistivity times λ is 19.4 × 10⁻¹⁶ Ω m² along b, 47.0 at 12° from [10−1] and 109 at 2° from [101], with a harmonic mean of 36.6."]}, "run_times": {"this_property": ["r²SCAN+rVV10 single point with band energies, 5 runs (9 atoms, 192 k-points): from 12 s (bands at 86 k-points) to 24 s (bands at 642 k-points) on 16 vCPUs, summing to 93 s.", "BoltzTraP2, band interpolation and Boltzmann transport, 3 runs (9 atoms, 6 bands): from 2 s (86 irreducible k-points) to 4 s (642 irreducible k-points) on 4 vCPUs (AMD EPYC), summing to 8 s.", "Together these used 25 vCPU-minutes."]}}